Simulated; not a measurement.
{"formula": "Li2In2Te3Se", "space_group": "C2", "property": "effective masses", "method": {"name": "r²SCAN+rVV10 without spin–orbit coupling or phonons, as the bare bands' conductivity masses, averaged over each edge's carriers at 300 K", "program": "The DFT code and BoltzTraP2 26.3.1", "known_error": "In our tests against HSE06 with spin–orbit coupling, r²SCAN's mean masses were 8% off for the electrons of 12 semiconductors and 13% off for the holes of nine, which were mostly too light."}, "notes": ["A carrier's mass is the harmonic mean over directions.", "The distance to the next band is the least at one k-point, among the states within 0.1 eV of the edge.", "Spin–orbit coupling on its heavy atoms can change the masses markedly.", "The remaining notes are on the crystal's structure and ground state.", "The gap in r²SCAN+rVV10 is typically 20 to 30% too narrow, by our tests.", "With spin–orbit coupling a gap in r²SCAN+rVV10 is usually too narrow, so it needn't be nearer the real one than the gap without."], "values": {"electron_mass_mₑ": 0.26, "electron_masses_by_direction_mₑ": {"at 15° from [10−1]": 0.23, "along b": 0.26, "at 29° from [101]": 0.31}, "electron_density_of_states_mass_mₑ": 0.25, "effective_density_of_conduction_states_at_300_K_per_cm3": 3.1e+18, "conduction_bottom_at": "Γ", "distance_to_the_next_conduction_band_eV": 0.79, "hole_mass_mₑ": 0.56, "hole_masses_by_direction_mₑ": {"at 17° from a": 0.24, "along b": 0.94, "at 17° from the normal to the ab plane": 4.6}, "hole_density_of_states_mass_mₑ": 0.96, "effective_density_of_valence_states_at_300_K_per_cm3": 2.4e+19, "valence_top_at": "Γ", "distance_to_the_next_valence_band_eV": 0.13}, "structure": {"cell": {"a": 13.754, "b": 6.384, "c": 6.272, "beta": 116.35}, "sites": [["Li", "4c", 0.1142, 0, 0.8449], ["In", "4c", 0.1236, 0.5269, 0.3813], ["Te", "2a", 0, 0.2643, 0], ["Te", "4c", 0.2495, 0.2708, 0.7659], ["Se", "2b", 0, 0.764, 0.5]], "relaxed_in": "r²SCAN+rVV10", "starting_structure": "a calculated one from the Open Quantum Materials Database"}, "ground_state": {"method": "r²SCAN+rVV10", "program": "dft", "energy_above_hull_meV_per_atom": 5, "magnetic_order": "none"}, "run_times": {"this_property": ["r²SCAN+rVV10 single point with band energies, 2 runs (8 atoms, 36 k-points): 46 s (bands at 65 k-points) and 50 s (bands at 57 k-points) on 4 vCPUs (Intel Xeon).", "r²SCAN+rVV10 single point with band energies, 4 runs (8 atoms, 36 k-points): from 11 s to 43 s (both of those: bands at 320 k-points) on 16 vCPUs, summing to 93 s.", "BoltzTraP2, band interpolation and Boltzmann transport (8 atoms, 5 bands, 638 irreducible k-points): 34 s on 4 vCPUs (Intel Xeon).", "Together these used 33 vCPU-minutes."]}}